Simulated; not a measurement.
{"formula": "Ba2YGeS5", "space_group": "Cmc2_1", "property": "Seebeck coefficient against doping and temperature", "of": {"carriers": "electrons"}, "method": {"name": "Boltzmann equation at a constant relaxation time, on r²SCAN's bands with spin–orbit coupling and without rVV10", "program": "The DFT code and BoltzTraP2 26.3.1", "known_error": "In our tests on six undoped semimetals at 300 K, it had the wrong sign in four, and missed the measured coefficients by 9 to 177 μV/K. In later tests with the DFT code on ScAs and WSi₂, whose bands overlap by over 1 eV, it had the right signs, and missed their small coefficients by up to 7 μV/K. Our only test on a doped crystal whose bands overlap by over 0.1 eV in r²SCAN was Cu₃SbSe₄, which is really a semiconductor, and there it missed measured coefficients by up to 340 μV/K. Our checks add no k-points between the lines that a note describes, so a value can occasionally be off by several times what they show, above all where many bands cross near an edge, as in a supercell."}, "notes": ["Each mass is that of one parabolic band with as many electrons and the same conductivity or Seebeck coefficient. Those are of the electrons alone, and count the undoped crystal's own among them. The Seebeck mass is null where no such band was found.", "While one sign of carrier conducts, the coefficient depends on how the relaxation time changes with energy, and not on its length. The second set of values has scattering in proportion to the density of states, which in doped crystals missed measurements by more, nearly always falling short, and sometimes had the wrong sign. Among undoped semimetals it had the measured sign in CoSi, NbP, NbAs, TaAs and ScAs, but on r²SCAN's bands not in Fe₂VAl.", "Doping only moves the Fermi level in the static crystal's bands, which is crude at 10²¹ per cm³. Phonon drag and polarons are left out, and whether the crystal can be so doped or so heated isn't calculated."], "caution": "Some of these results are doubtful; see the notes after them.", "structure": {"cell": {"a": 4.294, "b": 17.641, "c": 12.523}, "sites": [["Ba", "4a", 0, 0.1187, 0], ["Ba", "4a", 0, 0.1277, 0.3574], ["Y", "4a", 0, 0.2023, 0.6596], ["Ge", "4a", 0, 0.4472, 0.2509], ["S", "4a", 0, 0.04, 0.6753], ["S", "4a", 0, 0.2997, 0.0229], ["S", "4a", 0, 0.319, 0.309], ["S", "4a", 0, 0.3495, 0.6774], ["S", "4a", 0, 0.4983, 0.9129]], "relaxed_in": "r²SCAN+rVV10", "starting_structure": "a calculated one from the Alexandria database"}, "values": {"net_doping_per_cm3": [1e+18, 1e+19, 1e+20, 1e+21], "seebeck_coefficient_microvolt_per_K": {"300 K": [0, 0, 0, 1], "600 K": [0, 0, 1, 3], "900 K": [0, 0, 1, 5]}, "seebeck_coefficient_with_scattering_by_density_of_states_microvolt_per_K": {"300 K": [0, 0, 0, 26], "600 K": [0, 0, 1, 42], "900 K": [1, 1, 3, 50]}, "seebeck_coefficient_by_axis_microvolt_per_K": {"a": {"300 K": [0, 0, 0, 3], "600 K": [0, 0, 0, 6], "900 K": [0, 0, 1, 9]}, "b": {"300 K": [-3, -3, -4, -86], "600 K": [-6, -6, -8, -116], "900 K": [-12, -12, -18, -124]}, "c": {"300 K": [9, 9, 10, -118], "600 K": [19, 19, 22, -175], "900 K": [26, 26, 23, -202]}}, "conductivity_over_relaxation_time_1e18_per_ohm_m_s": {"300 K": [110, 110, 110, 99], "600 K": [110, 110, 110, 99], "900 K": [110, 110, 110, 100]}, "conductivity_over_relaxation_time_by_axis_1e18_per_ohm_m_s": {"a": {"300 K": [340, 340, 340, 290], "600 K": [340, 340, 340, 290], "900 K": [340, 340, 340, 290]}, "b": {"300 K": [0.19, 0.19, 0.19, 1.2], "600 K": [0.19, 0.19, 0.2, 1.3], "900 K": [0.19, 0.19, 0.2, 1.3]}, "c": {"300 K": [0.53, 0.53, 0.49, 2.9], "600 K": [0.53, 0.53, 0.49, 3.6], "900 K": [0.53, 0.53, 0.49, 4.6]}}, "undoped_seebeck_coefficient_microvolt_per_K": {"300 K": 0, "600 K": 0, "900 K": 0}, "undoped_seebeck_coefficient_with_scattering_by_density_of_states_microvolt_per_K": {"300 K": 0, "600 K": 0, "900 K": 1}, "undoped_seebeck_coefficient_by_axis_microvolt_per_K": {"a": {"300 K": 0, "600 K": 0, "900 K": 0}, "b": {"300 K": -3, "600 K": -6, "900 K": -12}, "c": {"300 K": 9, "600 K": 19, "900 K": 26}}, "undoped_conductivity_over_relaxation_time_1e18_per_ohm_m_s": {"300 K": 110, "600 K": 110, "900 K": 110}, "undoped_conductivity_over_relaxation_time_by_axis_1e18_per_ohm_m_s": {"a": {"300 K": 340, "600 K": 340, "900 K": 340}, "b": {"300 K": 0.19, "600 K": 0.19, "900 K": 0.19}, "c": {"300 K": 0.53, "600 K": 0.53, "900 K": 0.53}}, "undoped_carriers_of_each_sign_per_cm3": {"300 K": 2.1e+21, "600 K": 2.1e+21, "900 K": 2.1e+21}, "fermi_level_above_the_conduction_band_bottom_eV": {"300 K": [1.71, 1.71, 1.78, 2.33], "600 K": [1.71, 1.71, 1.78, 2.32], "900 K": [1.71, 1.71, 1.78, 2.31]}, "conductivity_mass_in_electron_masses": {"300 K": [1.1, 1.1, 1.1, 1.5], "600 K": [1.1, 1.1, 1.1, 1.4], "900 K": [1.1, 1.1, 1.1, 1.4]}, "seebeck_mass_in_electron_masses": {"300 K": [null, null, null, 0.41], "600 K": [null, null, null, 0.33], "900 K": [null, null, null, 0.26]}, "highest_power_factor_over_relaxation_time_1e10_W_per_m_K2_s": {"300 K": null, "600 K": null}, "doping_at_that_power_factor_per_cm3": {"300 K": null, "600 K": null}, "seebeck_coefficient_at_that_power_factor_microvolt_per_K": {"300 K": null, "600 K": null}, "overlap_of_these_bands_eV": 3.14}, "ground_state": {"method": "r²SCAN+rVV10", "program": "dft", "energy_above_hull_meV_per_atom": 71, "magnetic_order": "none"}, "notes_on_the_results": {"notes": ["The undoped crystal's own electrons and holes change the coefficient by 10 μV/K or more up to 10²¹ per cm³ at 300 K, up to 10²¹ at 600 K and up to 10²¹ at 900 K, and the second set's often at heavier doping and lower temperature too. Those values, of which some even have their sign reversed, hang on the overlap, and on giving electrons and holes the same relaxation time. r²SCAN can close a real gap.", "The bands have an overlap of 3.14 eV, against an overlap of 3.14 eV without spin–orbit coupling. A narrow gap or an overlap can change much with the method, and these results with it.", "The sums count the calculated bands' states within 1.2 eV of the band edges, with BoltzTraP2's limit on the Fermi function's argument (fd._FD_XMAX) set to 60. For the second set, our script finds the mean squared velocity at each energy in bins of 0.005 meV, on up to eight randomly shifted k-meshes.", "BoltzTraP2 interpolated the bands from 2,562 k-points that symmetry leaves distinct, and misses further points in and around the overlap by about 1 meV. The crystal's lattice planes lie up to 12.5 Å apart, so each k-point near a band edge was put on a line of 12 across the zone, at right angles to those planes. As a check, the sums were repeated with lines of half as many, and with a Fourier series that is smoother from one line to the next, and on a coarser mesh of the interpolated bands, each time with other random shifts. That changes the given tables of Seebeck coefficients and conductivities by 4% or less, with a coefficient's size taken as at least 86 μV/K and at most 500. Any that it changes by over 5%, or doesn't give, is null, as is an axis's coefficient wherever its conductivity is. So is any mass or power factor that rests on one, or itself changes by over 10%, or whose best doping isn't settled.", "If the real crystal has a gap, even HSE06 may leave it too narrow or closed, since the structure was relaxed without one, which can move the bonds that set it.", "The undoped values hang on the overlap, and the coefficient above all on the assumption that electrons and holes have the same relaxation time.", "The values without an axis are for grains of all orientations side by side. It can conduct under 5% as well along b and along c as it does at best, so the coefficient there is of little use, and a few carriers of the other sign can set it.", "The highest power factor is sought among the dopings of 10¹⁷ to 10²¹ per cm³ that give the coefficient the carriers' own sign, and leave the Fermi level within 0.5 eV of the overlap. At 900 K there is no such doping."]}, "run_times": {"this_property": ["r²SCAN single point (18 atoms, 24 k-points): 29 s on 4 vCPUs (Intel Xeon).", "r²SCAN single point (18 atoms, 180 k-points): 30 s on 16 vCPUs (Intel Xeon).", "r²SCAN single point with band energies (18 atoms, 120 k-points, bands at 118 k-points): 25 s on 16 vCPUs (AMD EPYC).", "r²SCAN+SOC single point with band energies, 6 runs (18 atoms, 120 k-points): from 72 s (bands at 28 k-points) to 5.2 min (bands at 125 k-points) on 16 vCPUs, summing to 19 min.", "r²SCAN+SOC single point with band energies, 8 runs (18 atoms, 120 k-points, bands at 235 k-points): 4.1 to 18 min each on 16 vCPUs (Intel Xeon), summing to 60 min.", "BoltzTraP2, band interpolation and Boltzmann transport, 4 runs (18 atoms, 46 bands): from 78 s to 3.4 min (both of those: 2,562 irreducible k-points) on 4 vCPUs (Intel Xeon), summing to 9.2 min.", "Together these used 22 vCPU-hours."]}}